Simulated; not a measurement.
{"formula": "TmTaO4", "space_group": "P2/c", "property": "surface energy and band edges", "of": {"face": "(0 0 1)", "termination": "half a plane of O, with O at 0.45 Å beneath it as cut"}, "method": {"name": "r²SCAN on a slab, with HSE06 for the band edges that are marked so", "program": "our DFT code", "known_error": "In our tests on ten faces, ionisation energies were on average 0.4 eV off in HSE06 and 0.8 in r²SCAN, and up to 1.1 and 1.7 too low (MgO), and seven faces' affinities 0.3 and 0.4 eV off on average, and up to 0.9 and 1.2; the surface energy is untested."}, "notes": ["The band edges are the crystal's own, and leave out the face's states in the gap.", "The cut leaves half of one plane on each side, and a face that ends in a whole plane can have very different values.", "The cut breaks 14.7 Tm–O (2.25 to 2.28 Å) and 7.3 Ta–O (2.21 Å) bonds per nm², for the two new faces together.", "The band edges leave out the 4f levels of Tm, which may really lie in the gap and set the ionisation energy or the affinity.", "The slab is bare and stoichiometric. A learned potential (PET-OMat) chose its cut and starting positions, from which r²SCAN relaxed it, with its middle held. A reconstruction may have been missed.", "The values leave out spin–orbit coupling.", "The remaining notes are on the crystal's structure and ground state.", "Tm is calculated as trivalent, with its 4f electrons held in the core, so their moment and levels are left out. Its PAW file is pslibrary's, regenerated with an added f projector that was set by agreement with VASP.", "Tm's empty 4f level may really lie below the conduction band, and narrow the gap.", "The gap in r²SCAN is usually too narrow, unless a real 4f level lies inside it.", "The ground state's values with spin–orbit coupling are our DFT code's without it, plus the changes that VASP finds in r²SCAN, since our DFT code can't add it with our PAW files that hold 4f electrons in the core."], "caution": "Some of these results are doubtful; see the notes after them.", "structure": {"cell": {"a": 5.058, "b": 5.388, "c": 5.244, "beta": 96.21}, "sites": [["Tm", "2e", 0, 0.2339, 0.25], ["Ta", "2f", 0.5, 0.6988, 0.25], ["O", "4g", 0.2485, 0.0793, 0.5942], ["O", "4g", 0.2647, 0.437, 0.9923]], "relaxed_in": "r²SCAN", "starting_structure": "a calculated one from the Materials Project", "slab": {"atoms": 36, "thickness_A": 15.6, "surface_cell": {"a": 5.06, "b": 5.39, "gamma": 90.0}}}, "values": {"surface_energy_J_per_m2": 1.35, "ionisation_energy_eV": 8.05, "electron_affinity_eV": 3.45, "ionisation_energy_hse06_eV": 8.82, "electron_affinity_hse06_eV": 3.1, "gap_at_face_eV": 4.18, "filled_surface_states_above_valence_top_eV": 0.42, "tensile_surface_stress_averaged_over_directions_N_per_m": 3.4, "outer_atoms_move_out_from_slab_middle_A": {"O": -0.19}}, "ground_state": {"method": "r²SCAN", "program": "our DFT code", "energy_above_hull_meV_per_atom": 0, "magnetic_order_without_4f_moments": "none"}, "notes_on_the_results": {"notes": ["The surface stress isn't converged with thickness: a thinner slab gives 4.2 N/m.", "Another cut of this face gives 1.38 J/m²."]}, "run_times": {"this_property": ["The learned potential PET-OMat, first guess at the structure, which DFT may not use (12 atoms): 9 s on 4 vCPUs (Intel Xeon).", "The learned potential PET-OMat, screening and relaxations of candidate slabs, 3 runs (at most 128 atoms): from 1.9 min (1 face) to 5.5 min (12 faces) on 16 vCPUs, summing to 9.6 min.", "Our DFT code, r²SCAN relaxation in a fixed cell (24 atoms, 16 k-points, cell with vacuum, 6 steps): 29 s on 4 vCPUs (AMD EPYC 9R45).", "Our DFT code, r²SCAN relaxation in a fixed cell, 7 runs (cell with vacuum): from 13 s (24 atoms, 12 k-points, 9 steps) to 58 s (72 atoms, 8 k-points, 7 steps) on 16 vCPUs (AMD EPYC), summing to 3.5 min.", "Our DFT code, r²SCAN single point, 10 runs: from 4 s (12 atoms, 80 k-points) to 38 s (36 atoms, 16 k-points, cell with vacuum) on 4 vCPUs, summing to 3.1 min.", "Our DFT code, r²SCAN single point, 6 runs (cell with vacuum): from 13 s (48 atoms, 6 k-points) to 24 s (72 atoms, 8 k-points) on 16 vCPUs (AMD EPYC), summing to 1.8 min.", "Our DFT code, r²SCAN single point with band energies, 4 runs (cell with vacuum): from 22 s (36 atoms, 16 k-points, bands at 38 k-points) to 53 s (72 atoms, 8 k-points, bands at 22 k-points) on 16 vCPUs (AMD EPYC), summing to 2.5 min.", "Our DFT code, r²SCAN single point with band energies, 2 runs (12 atoms, bands at 1 k-point): 8 s (40 k-points) and 8 s (54 k-points) on 4 vCPUs (AMD EPYC).", "Our DFT code, HSE06 single point with band energies (12 atoms, 40 k-points, bands at 4 k-points): 61 s on 16 vCPUs (AMD EPYC).", "Our DFT code, HSE06 single point, 4 runs (cell with vacuum): from 1.8 min (24 atoms, 9 k-points) to 19 min (48 atoms, 6 k-points) on 16 vCPUs (AMD EPYC), summing to 31 min.", "Together these used 13 vCPU-hours.", "These runs were for 4 cuts of its faces together."]}}